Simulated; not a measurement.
{"formula": "KMnHP3O10", "space_group": "C2/c", "property": "Bader charges", "method": {"name": "r²SCAN+U (U = 1.7 eV on Mn), with Bader's analysis of the density", "program": "our DFT code", "known_error": "In our tests on over 100 crystals, our DFT code's and VASP's mean charges of an element differed by 0.01 e in the median, and by about 0.3 e at most, in perchlorates, where our DFT code's match a calculation with all the electrons."}, "notes": ["Sites are numbered by element in the order of the structure's list, and are given only where an element's atoms differ by 0.05 e or more.", "A Bader charge is not an oxidation state: in a salt it's usually smaller, and in an alloy it also counts how the atoms share the space.", "Our own script averages the atoms' charges, and gives any maximum of the density on a bond between two like atoms of a non-metal or metalloid to those atoms.", "The remaining notes are on the crystal's structure and ground state.", "In our tests on oxides, the gap in r²SCAN with a U missed measured ones by 0.5 eV on average, and was about as often too wide as too narrow.", "r²SCAN+U can choose the wrong magnetic order, or give one to a crystal that really has none."], "structure": {"cell": {"a": 12.197, "b": 8.177, "c": 9.253, "beta": 109.55}, "sites": [["K", "4e", 0, 0.0503, 0.25], ["Mn", "4c", 0.25, 0.25, 0], ["H", "4d", 0.25, 0.25, 0.5], ["P", "4e", 0, 0.6289, 0.25], ["P", "8f", 0.2078, 0.431, 0.294], ["O", "8f", 0.0654, 0.278, 0.8911], ["O", "8f", 0.0842, 0.4908, 0.6999], ["O", "8f", 0.18, 0.2859, 0.3788], ["O", "8f", 0.2161, 0.0599, 0.1], ["O", "8f", 0.2367, 0.1127, 0.8242]], "relaxed_in": "r²SCAN+U (U = 1.7 eV on Mn)", "starting_structure": "a calculated one from the Materials Project"}, "values": {"mean_charges_e": {"K": 0.92, "Mn": 1.99, "H": 0.68, "P": 3.89, "O": -1.52}, "charges_of_unlike_sites_e": {"O1": -1.54, "O2": -1.61, "O3": -1.51, "O4": -1.47, "O5": -1.49}, "mean_basin_volumes_Å3": {"K": 22.1, "Mn": 7.7, "H": 1.1, "P": 2.9, "O": 16.9}}, "ground_state": {"method": "r²SCAN+U", "program": "our DFT code", "energy_above_hull_meV_per_atom": 0, "magnetic_order": "antiferromagnetic"}, "notes_on_the_results": {"notes": ["The basins leave out 4% of the cell, where the density is under 0.001 electrons per bohr³."]}, "run_times": {"this_property": ["Our DFT code, r²SCAN+U single point with Bader charges (64 atoms, 48 k-points, spin-polarised): 1.8 min on 16 vCPUs (AMD EPYC)."]}}